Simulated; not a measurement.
{"formula": "Mn3Ge", "space_group": "Pm-3m", "property": "dilute substitutional solute", "of": {"solute": "P"}, "method": {"name": "r²SCAN supercell, relaxed in a fixed cell and corrected for its strain", "program": "dft", "known_error": "In pure non-magnetic metals, plain r²SCAN missed 22 measured heats of solution by 0.13 eV on average and up to 0.5, 32 changes of volume by 0.6 Å³ and up to 3.8, with transition metals' the worst, and 18 bindings with a vacancy by 0.07 eV and up to 0.2, and all three heats at saturation were 0.3 to 0.7 eV too high; no compound was checked; no magnet was checked in this functional."}, "notes": ["One atom of P took the place of one of Ge or Mn in an antiferromagnetic supercell of 64 atoms that repeats every 10.7 Å, and the atoms were relaxed in the fixed cell. Each of three unlike sites was calculated.", "The remaining notes are on the crystal's structure and ground state.", "A real form can lie above another if it is made at high pressure or temperature. DFT can also misrank two forms, as r²SCAN puts rutile above anatase, and hcp Co above bcc.", "A non-collinear magnetic order, of which none was calculated, may be lower.", "r²SCAN can give a metal moments that are too large, or that the real one lacks, and can choose the wrong order.", "r²SCAN's large moments on Mn made several metals' volumes over 5% too large in our tests."], "caution": "The crystal's structure or ground state is in some doubt; see the notes after the results.", "structure": {"cell": {"a": 3.809}, "sites": [["Mn", "3c", 0, 0.5, 0.5], ["Ge", "1a", 0, 0, 0]], "relaxed_in": "r²SCAN", "starting_structure": "a calculated one from the Materials Project"}, "values": {"replaces": "Ge", "heat_of_solution_from_its_element_eV": -0.8, "chemical_potential_of_the_replaced_atom_for_that_heat_from_its_element_eV": -0.48, "heat_of_solution_at_saturation_eV": 0.96, "change_of_volume_Å3_per_solute_atom": -4.1}, "ground_state": {"method": "r²SCAN", "program": "dft", "energy_above_hull_meV_per_atom": 21, "magnetic_order": "antiferromagnetic"}, "notes_on_the_results": {"notes": ["Its heat of solution on Ge is −0.80 eV, counted from black P (space group Cmce; measured enthalpies usually start from red P or else from white P, which lies higher), so dissolving it gives off heat. By these energies the host lies above a mixture of other phases, and so can't grow in equilibrium. The conditions that those would set stand in for its growth, with a chemical potential, counted from the element at 0 K, of −0.48 eV for Ge. The heat would be 0.40 eV on Mn and 0.44 eV on Mn. At saturation the heat on Ge is 0.96 eV, with chemical potentials, counted from the elements at 0 K, of −1.76 eV for P and −0.48 eV for Ge, in equilibrium with solid Mn₄Ge from our own calculations, solid Mn₅Ge₂ from the Materials Project and solid Mn₆Ge₂P (structure by analogy). That heat depends on how stable solid Mn₄Ge and solid Mn₆Ge₂P really are, for which only a predicted structure was used. The higher the heat at saturation, the less dissolves. The host lies 21 meV per atom above its competing phases of other formulas, and is taken as level with them for the chemical potentials, which is a convention: setting them by the host and some of those phases could move a heat by many times that much.", "With the P on Ge, relaxing moves the nearest atoms: 12 Mn by 0.02 Å inwards. The P ends 0.03 Å off the site, and as nearest neighbours has 12 Mn at 2.58 to 2.74 Å. By the cell's stress and the host's bulk modulus, each atom of P would shrink the crystal by 4.1 Å³, or 30% of a mean atom's volume. The P itself has next to no moment. The cell has a net moment of 0.14 μB.", "On Mn the P would change the volume by +0.1 Å³, and has 8 Mn at 2.55 to 2.60 Å and 4 Ge at 2.87 Å. On Mn it would change the volume by −0.1 Å³, and has 8 Mn at 2.57 to 2.68 Å and 4 Ge at 2.80 to 2.83 Å.", "No site between the atoms was calculated. Each cell was relaxed again after the P had been pushed 0.3 Å off its place, so that no symmetry could hold it. That gained no more than 0.02 eV. A lower form may still have been missed. Zero-point motion and the entropy of vibrations are left out.", "The remaining notes are on the crystal's structure and ground state.", "Another structure of this formula, one from our own calculations in space group I4/mmm, lies 15 meV per atom below the crystal.", "In its magnetic order, a distortion strains the crystal by up to 1.4% and shifts atoms by up to 0.07 Å, which is averaged out in the structure that is given."]}, "run_times": {"this_property": ["Choice of a supercell: 3 s on 16 vCPUs (AMD EPYC).", "r²SCAN single point, 6 runs (spin-polarised): from 14 s (8 atoms, 1,536 k-points) to 7.2 min (64 atoms, 192 k-points) on 16 vCPUs (AMD EPYC), summing to 17 min.", "r²SCAN relaxation in a fixed cell, 9 runs (64 atoms, 16 k-points, spin-polarised): from 68 s (5 steps) to 4.3 min (8 steps) on 16 vCPUs (AMD EPYC), summing to 23 min.", "Together these used 11 vCPU-hours.", "Its runs, timed or not, include those on the perfect crystal, but not any shared ones behind its elements' energies and its competing phases."]}}